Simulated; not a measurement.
{"formula": "KNp(AsO4)2", "space_group": "C2/m", "property": "Bader charges", "method": {"name": "r²SCAN+U (U = 1 eV on Np), with Bader's analysis of the density", "program": "our DFT code", "known_error": "In our tests on over 100 crystals, our DFT code's and VASP's mean charges of an element differed by 0.01 e in the median, and by about 0.3 e at most, in perchlorates, where our DFT code's match a calculation with all the electrons."}, "notes": ["Sites are numbered by element in the order of the structure's list, and are given only where an element's atoms differ by 0.05 e or more.", "A Bader charge is not an oxidation state: in a salt it's usually smaller, and in an alloy it also counts how the atoms share the space.", "Our own script averages the atoms' charges, and gives any maximum of the density on a bond between two like atoms of a non-metal or metalloid to those atoms.", "The values leave out spin–orbit coupling.", "The remaining notes are on the crystal's structure and ground state.", "The ground state's moments on neptunium are the spins alone, without the orbital moments that spin–orbit coupling brings. The real moments on neptunium, and their order, may be quite different, or they may vanish.", "An order of f orbitals can distort a crystal far more here than it really does.", "With spin–orbit coupling a gap in r²SCAN+U is usually too narrow, so it needn't be nearer the real one than the gap without.", "r²SCAN+U can choose the wrong magnetic order, or give one to a crystal that really has none."], "caution": "The crystal's structure or ground state is in some doubt; see the notes after the results.", "values": {"mean_charges_e": {"K": 0.91, "Np": 2.86, "As": 2.81, "O": -1.17}, "charges_of_unlike_sites_e": {"O1": -1.14, "O2": -1.16, "O3": -1.2}, "mean_basin_volumes_Å3": {"K": 21.3, "Np": 15.2, "As": 8.4, "O": 18.0}}, "structure": {"cell": {"a": 8.779, "b": 5.764, "c": 8.171, "beta": 94.49}, "sites": [["K", "2a", 0, 0, 0], ["Np", "2c", 0, 0, 0.5], ["As", "4i", 0.3696, 0, 0.7266], ["O", "4i", 0.2324, 0, 0.5597], ["O", "4i", 0.3013, 0, 0.9056], ["O", "8j", 0.0233, 0.2615, 0.3107]], "relaxed_in": "r²SCAN+U (U = 1 eV on Np)", "starting_structure": "a calculated one from the Alexandria database"}, "ground_state": {"method": "r²SCAN+U", "program": "our DFT code", "energy_above_hull_meV_per_atom": 17, "magnetic_order": "ferromagnetic", "kind_of_order_is_decided_in_this_method": false}, "notes_on_the_results": {"notes": ["The basins leave out 4% of the cell, where the density is under 0.001 electrons per bohr³.", "The remaining notes are on the crystal's structure and ground state.", "The crystal's relaxation moved far from the starting structure.", "The crystal's relaxation began in space group P-3m1 with 12 atoms in the primitive cell, and didn't keep that symmetry.", "The magnetic order is undecided, since the lowest states are too close to rank with confidence."]}, "run_times": {"this_property": ["Our DFT code, r²SCAN+U single point with Bader charges (12 atoms, 196 k-points, spin-polarised): 26 s on 16 vCPUs (Intel Xeon)."]}}